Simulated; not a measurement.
{"formula": "Ba6Te3SeS2", "space_group": "C2/m", "property": "point defect", "of": {"defect": "S vacancy"}, "method": {"name": "r²SCAN+rVV10 supercell at one k-point, searched from several starting structures in PBEsol, corrected for its size, and set against HSE06's band edges", "program": "VASP 6.6.1, with our DFT code for the band edges and the permittivity, and pydefect 0.10.1 for the correction", "known_error": "Seven anion vacancies' levels were 0.6 eV from measured ones on average; formation energies were 0.5 eV off for Schottky and Frenkel pairs, nearly all in halides, and a like calculation of neutral oxygen vacancies was 0.8 eV off."}, "notes": ["Charges from +2 to 0 were calculated, in a supercell of 48 atoms whose images lie 12.6 Å apart. There, at one mean-value k-point, away from Γ, VASP relaxed six defect structures with PBEsol, and then, with r²SCAN+rVV10, the best at each charge that the defect held. A relaxation stops, often at its first step in the second functional, once it is predicted to gain under 4 meV more in the first or 8 meV in the second, and that gain is counted. One that runs out of steps may have up to 50 meV left. The size correction (after Kumagai and Oba) uses a static permittivity of 12.1 to 12.3 by axis.", "The remaining notes are on the crystal's structure and ground state.", "The gap in r²SCAN+rVV10 is typically 20 to 30% too narrow, by our tests.", "With spin–orbit coupling a gap in r²SCAN+rVV10 is usually too narrow, so it needn't be nearer the real one than the gap without."], "caution": "Some of these results are doubtful; see the notes after them.", "values": {"host_band_gap_eV": 2.35, "stable_charges": [2, 1, 0], "further_charges_may_be_stable": true, "transition_levels": [{"charges": "+2/+1", "above_valence_band_eV": 1.05, "below_conduction_band_eV": 1.3}, {"charges": "+1/0", "above_valence_band_eV": 2.25, "below_conduction_band_eV": 0.1}], "formation_energy_with_fermi_level_at_valence_band_top_eV": {"+2": -3.04, "+1": -1.99, "0": 0.27}, "formation_energy_with_fermi_level_in_mid_gap_eV": -0.81, "growth_for_these_energies": {"favours_the_defect": "most", "chemical_potentials_from_elements_at_0_K_eV": {"S": -4.9}, "in_equilibrium_with": ["the phases into which the crystal would decompose, in its place", "elemental Ba", "solid BaS from the Materials Project"]}, "opposite_growth": {"chemical_potentials_from_elements_at_0_K_eV": {"S": -0.74}, "in_equilibrium_with": ["the phases into which the crystal would decompose, in its place", "solid BaS from the Materials Project", "solid BaTe from the Materials Project", "solid BaTe₂ from the Materials Project"], "adds_to_formation_energy_eV": 4.16}, "unpaired_electrons": {"+2": 0, "+1": 1, "0": 0}, "capture_of_a_carrier": {"charge_before": 2, "captures": "electron", "zero_phonon_line_eV": 1.3, "relaxation_energy_eV": 0.39, "mean_phonon_energy_meV": 13, "huang_rhys_factor": 30.5, "classical_barrier_to_nonradiative_capture_eV": 0.52, "emission_peak_if_radiative_eV": 0.9, "emission_width_at_300_K_eV": 0.34}}, "structure": {"cell": {"a": 8.233, "b": 14.259, "c": 8.277, "beta": 109.37}, "sites": [["Ba", "4i", 0.2376, 0, 0.729], ["Ba", "8j", 0.246, 0.3306, 0.73], ["Te", "2a", 0, 0, 0], ["Te", "4g", 0, 0.3351, 0], ["Se", "2d", 0, 0.5, 0.5], ["S", "4h", 0, 0.167, 0.5]], "relaxed_in": "r²SCAN+rVV10", "starting_structure": "a calculated one from the Alexandria database"}, "ground_state": {"method": "r²SCAN+rVV10", "program": "our DFT code", "energy_above_hull_meV_per_atom": 26, "magnetic_order": "none"}, "notes_on_the_results": {"notes": ["Aligned by the mean electrostatic potential, HSE06's valence-band top lies 0.28 eV below r²SCAN+rVV10's, and its conduction-band bottom 0.24 eV above r²SCAN+rVV10's, whose gap is 1.83 eV with the supercell's settings. These values leave out spin–orbit coupling, which narrows the ground state's gap by 0.23 eV. Unless it is said below, a deep level stays put while those edges move, so its depth changes by that edge's shift.", "At a charge of +2, its 6 nearest Ba (at first 3.26 Å away) move about 0.25 Å outwards. At a charge of +1, with one unpaired electron and 72% of the atoms' spin on six Ba, its 6 nearest Ba (at first 3.26 Å away) move about 0.15 Å outwards. At a charge of 0, its 6 nearest Ba (at first 3.26 Å away) move about 0.05 Å outwards.", "These energies put the crystal 26 meV per atom above its competing phases of other formulas, which is within the functional's error, so it is taken as level with them, which narrows the chemical potentials' range or fixes them.", "At a charge of +2 the defect can capture an electron from the conduction-band bottom, which frees 1.30 eV. The atoms then move, by 4.8 amu^½ Å in mass-weighted distance, and give 0.39 eV to phonons, so the emission peaks at 0.90 eV. Of that relaxation, 0.20 eV is the correction for the cell's size, mostly for the ions' polarisation beyond it. The motion and its forces are only those within the cell. By the forces that set off that motion, the phonons' mean energy is 13 meV, and so the Huang–Rhys factor is 31. That makes the band 0.17 eV wide at half its height in the cold, and 0.34 eV at 300 K. The two states' parabolas cross 0.52 eV up, which is the classical barrier to capture without light. Any error in HSE06's gap passes into these energies. Stiff modes rule the phonons' mean energy, so the Huang–Rhys factor is a lower bound. In our tests in GaN, this method's emission peaks were 0.15 to 0.9 eV too low.", "No run was made at a negative charge, since the search stops where PBEsol shows no level of the defect's own for more electrons, so such a state isn't ruled out.", "With the Fermi level less than 1.99 eV above the valence-band top its energy is below zero, so it would form until it had pushed the Fermi level back."]}, "run_times": {"this_property": ["Our DFT code, r²SCAN single point, 2 runs (12 atoms): 15 s (3×3×3 k-mesh) and 36 s (100 k-points) on 4 vCPUs (AMD EPYC).", "Our DFT code, r²SCAN single point with band energies, 3 runs (12 atoms, 3×3×3 k-mesh): from 11 s (bands at 47 k-points) to 21 s (bands at 75 k-points) on 16 vCPUs (AMD EPYC), summing to 43 s.", "Our DFT code, HSE06 single point with band energies (12 atoms, 3×3×3 k-mesh, bands at 3 k-points): 3.8 min on 16 vCPUs (Intel Xeon).", "Our DFT code, r²SCAN single point with band energies (12 atoms, 36 k-points, bands at 4 k-points): 29 s on 4 vCPUs (Intel Xeon).", "Our DFT code, r²SCAN DFPT Γ-point phonons, permittivity and Born charges with their ground state (12 atoms, 32 k-points, further k-points of its own for the field's response): 98 s on 16 vCPUs (Intel Xeon).", "pydefect, finite-size charge corrections, 8 runs: 2 to 3 s each on 4 vCPUs (AMD EPYC), summing to 18 s.", "Its runs, timed or not, include those on the perfect crystal, and any on an element, but not those behind its hull of competing phases."]}}